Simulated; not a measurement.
{"formula": "GdDyS2Br2", "space_group": "Pmm2", "property": "band gap", "method": {"name": "HSE06, without phonons or spin–orbit coupling", "program": "our DFT code", "known_error": "In our tests on six semiconductors with 4f electrons in the core, HSE06's gap was narrower than the measured one, mostly an edge of absorption, by 0.35 eV on average and by up to 0.6."}, "notes": ["Whether the gap is direct is judged in the zone of the magnetic cell, which is twice as large as the crystal's primitive cell and folds its bands.", "Real 4f levels can lie within the gap, and absorb light below it.", "HSE06 with spin–orbit coupling isn't set up here for magnets.", "The remaining notes are on the crystal's structure and ground state.", "Dy is calculated as trivalent, with its 4f electrons held in the core, so their moment and levels are left out. Its PAW file is pslibrary's, regenerated with an added f projector that was set by agreement with VASP.", "r²SCAN+rVV10 can choose the wrong magnetic order, or give one to a crystal that really has none."], "caution": "The crystal's structure or ground state is in some doubt; see the notes after the results.", "structure": {"cell": {"a": 4.09, "b": 5.373, "c": 7.996}, "sites": [["Gd", "1a", 0, 0, 0], ["Dy", "1d", 0.5, 0.5, 0.2874], ["S", "1b", 0, 0.5, 0.0597], ["S", "1c", 0.5, 0, 0.2332], ["Br", "1b", 0, 0.5, 0.528], ["Br", "1c", 0.5, 0, 0.7546]], "relaxed_in": "r²SCAN+rVV10", "starting_structure": "a calculated one from the Open Quantum Materials Database"}, "values": {"band_gap_eV": 3.77, "gap_type": "direct", "least_direct_gap_eV": 3.77, "band_gap_with_spin_orbit_eV": null}, "ground_state": {"method": "r²SCAN+rVV10", "program": "our DFT code", "energy_above_hull_meV_per_atom": 16, "band_gap_eV": 3.07, "magnetic_order_without_the_4f_moments_of_Dy": "antiferromagnetic"}, "notes_on_the_results": {"notes": ["The remaining notes are on the crystal's structure and ground state.", "The crystal's relaxation moved far from the starting structure."]}, "run_times": {"this_property": ["Our DFT code, HSE06 single point with band energies (12 atoms, 3×3×3 k-mesh, bands at 6 k-points, spin-polarised): 3.5 min on 16 vCPUs (Intel Xeon)."]}}